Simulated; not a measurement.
{"formula": "Ta4Cr3", "space_group": "P6/mmm", "property": "orbital make-up of the electronic states", "method": {"name": "r²SCAN, with Löwdin's projections of the states", "program": "our DFT code", "known_error": "In our tests on 61 crystals, our DFT code and VASP agreed within 0.05 eV on a centre and 1 point on a share nine times in ten, but another choice of orbitals often changes a share by 10 to 60% of itself, and typically moves a centre by 0.1 eV, or by 0.3 for an early metal's d and 0.7 for a metal's p."}, "notes": ["Our DFT code projects the states on free atoms' orbitals, made orthogonal by Löwdin's method, and our own script averages over energy, so counts and shares are approximate.", "A shell's centre is the mean energy of the middle 80% of its filled states, over all its element's atoms, and its marks are the means around their 10% and 90% points. Its count includes its share of the bonds, so a formally empty shell has one too.", "Energies are from the Fermi level, and states are counted down to −17 eV. A shell may have gaps between its marks, so its centre is a mean and needn't be a level. Weight in a distant band can pull a mark far out, and the centre too.", "Densities of states are of both spins, and are converged to about 5%, except beside narrow peaks and in dips. Those at the Fermi level are averaged over about 0.1 eV, so beside a steep edge they take in its tail.", "The rest of the states lies in shells that aren't named, such as most elements' outer s, or in no orbital, as between the atoms. Most metals' empty p shells aren't projected on, so their neighbours' counts and shares take in part of that weight.", "These states are calculated without spin–orbit coupling, which would split Ta 5d.", "The remaining notes are on the crystal's structure and ground state.", "r²SCAN puts the magnetic metals Cr, Fe and Co too low in energy beside many of their compounds, so one that has been made can seem unstable, most of all where that element is among its competing phases.", "r²SCAN can give a metal moments that are too large, or that the real one lacks, and can choose the wrong order."], "values": {"filled_shells": {"Ta 5d": {"electrons_per_atom": 4.0, "centre_eV": -2.12, "lower_mark_eV": -4.1, "upper_mark_eV": -0.6}, "Cr 3d": {"electrons_per_atom": 5.1, "centre_eV": -1.82, "lower_mark_eV": -3.7, "upper_mark_eV": -0.6}}, "states_at_the_fermi_level_per_eV_per_atom": 0.71, "mean_states_per_eV_per_atom_in_ranges_from_the_fermi_level": {"−1.5 to 0 eV": 1.25, "−0.3 to 0 eV": 0.64, "0 to 0.3 eV": 0.74, "0 to 1.5 eV": 0.95}, "shares_at_the_fermi_level_percent": {"Cr 3d": 45, "Ta 5d": 44, "the rest": 11}, "states_at_the_fermi_level_per_eV_per_atom_of_its_element": {"Ta 5d": 0.55, "Cr 3d": 0.74}}, "structure": {"cell": {"a": 4.893, "c": 5.215}, "sites": [["Ta", "2c", "1/3", "2/3", 0], ["Ta", "2e", 0, 0, 0.2477], ["Cr", "3g", 0.5, 0, 0.5]], "relaxed_in": "r²SCAN", "starting_structure": "a calculated one from the Alexandria database"}, "ground_state": {"method": "r²SCAN", "program": "our DFT code", "energy_above_hull_meV_per_atom": 71, "magnetic_order": "ferrimagnetic", "kind_of_order_is_decided_in_this_method": false}, "notes_on_the_results": {"notes": ["Within 1.5 eV of the Fermi level the density of states, per eV and atom and averaged over about 0.1 eV, is highest (2.25) at the lower end of that range. Within 1.5 eV of the Fermi level it is lowest (0.62) at −0.15 eV."]}, "run_times": {"this_property": ["Our DFT code, r²SCAN single point with density of states (7 atoms, 567 k-points, 3,328-point k-mesh for the density of states, spin-polarised): 39 s on 16 vCPUs (AMD EPYC)."]}}